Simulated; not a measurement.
{"formula": "NaMg4(AsO4)3", "space_group": "I-42d", "property": "infrared spectrum", "method": {"name": "r²SCAN, from the harmonic vibrations at Γ and the Born charges", "program": "dft", "known_error": "In our tests of r²SCAN on 200 measured infrared and Raman lines of 41 crystals, half of the frequencies were within 1.6% and nine in ten within 7%, soft ones worst, but no intensity was compared with a measurement."}, "notes": ["By symmetry, the optical modes are 12A1 + 14B1, seen in Raman spectra alone; 15B2 + 31E, seen in both Raman and infrared spectra; and 14A2, seen in neither.", "Only a few kinds of bond are examined in naming a mode's motion, so it may also stretch others.", "The lines are at their harmonic, transverse frequencies. Stability away from Γ wasn't calculated. Intensities are areas, averaged over directions and for a mole of the formula as it's written. A relative one has the largest as 100, and is null where symmetry forbids the line. Brackets give the direction of the field that is absorbed. Only the main shares of the kinetic energy are given.", "The remaining notes are on the crystal's structure and ground state.", "The gap in r²SCAN is typically 20 to 30% too narrow, by our tests."], "structure": {"cell": {"a": 6.81, "c": 19.163}, "sites": [["Na", "4a", 0, 0, 0], ["Mg", "8c", 0, 0, 0.2708], ["Mg", "8d", 0.2572, 0.25, 0.125], ["As", "4b", 0, 0, 0.5], ["As", "8d", 0.845, 0.25, 0.125], ["O", "16e", 0.0077, 0.2034, 0.1906], ["O", "16e", 0.0461, 0.224, 0.3491], ["O", "16e", 0.0579, 0.2068, 0.5441]], "relaxed_in": "r²SCAN", "starting_structure": "a measured one from the Crystallography Open Database"}, "values": {"infrared_active_lines": 46, "strongest_line_cm-1": 804, "its_intensity_km_per_mol": 1718, "total_intensity_km_per_mol": 10450, "highest_polar_longitudinal_frequency_cm-1": 909, "lines": [{"frequency_cm-1": 113, "symmetry": "E (⊥ c)", "relative_intensity": 3, "raman_active": true, "kinetic_energy": "O 41%, As 35%, Na 15%", "motion": "shifts AsO₄ groups"}, {"frequency_cm-1": 133, "symmetry": "E (⊥ c)", "relative_intensity": 0, "raman_active": true, "kinetic_energy": "O 49%, As 38%", "motion": "shifts AsO₄ groups"}, {"frequency_cm-1": 139, "symmetry": "B2 (∥ c)", "relative_intensity": 0, "raman_active": true, "kinetic_energy": "As 62%, O 25%", "motion": "shifts AsO₄ groups"}, {"frequency_cm-1": 153, "symmetry": "E (⊥ c)", "relative_intensity": 0, "raman_active": true, "kinetic_energy": "As 46%, O 31%, Mg 17%", "motion": "shifts AsO₄ groups"}, {"frequency_cm-1": 156, "symmetry": "A1", "relative_intensity": null, "raman_active": true, "kinetic_energy": "As 54%, O 39%", "motion": "shifts AsO₄ groups"}, {"frequency_cm-1": 158, "symmetry": "B1", "relative_intensity": null, "raman_active": true, "kinetic_energy": "As 56%, O 41%", "motion": "shifts AsO₄ groups"}, {"frequency_cm-1": 159, "symmetry": "E (⊥ c)", "relative_intensity": 0, "raman_active": true, "kinetic_energy": "Na 34%, As 27%, O 27%"}, {"frequency_cm-1": 162, "symmetry": "B2 (∥ c)", "relative_intensity": 0, "raman_active": true, "kinetic_energy": "As 41%, Na 30%, O 22%"}, {"frequency_cm-1": 162, "symmetry": "B1", "relative_intensity": null, "raman_active": true, "kinetic_energy": "As 59%, O 26%", "motion": "shifts AsO₄ groups"}, {"frequency_cm-1": 165, "symmetry": "E (⊥ c)", "relative_intensity": 1, "raman_active": true, "kinetic_energy": "O 43%, Na 24%, As 17%"}, {"frequency_cm-1": 166, "symmetry": "A2", "relative_intensity": null, "raman_active": false, "kinetic_energy": "As 66%, O 26%", "motion": "shifts AsO₄ groups"}, {"frequency_cm-1": 177, "symmetry": "A2", "relative_intensity": null, "raman_active": false, "kinetic_energy": "As 43%, O 34%, Mg 23%"}, {"frequency_cm-1": 180, "symmetry": "E (⊥ c)", "relative_intensity": 0, "raman_active": true, "kinetic_energy": "Mg 34%, O 33%, As 24%"}, {"frequency_cm-1": 191, "symmetry": "A2", "relative_intensity": null, "raman_active": false, "kinetic_energy": "O 64%, Mg 30%"}, {"frequency_cm-1": 196, "symmetry": "B2 (∥ c)", "relative_intensity": 4, "raman_active": true, "kinetic_energy": "O 45%, Na 24%, Mg 17%"}, {"frequency_cm-1": 200, "symmetry": "B1", "relative_intensity": null, "raman_active": true, "kinetic_energy": "Na 69%, O 23%"}, {"frequency_cm-1": 212, "symmetry": "E (⊥ c)", "relative_intensity": 0, "raman_active": true, "kinetic_energy": "O 56%, As 23%"}, {"frequency_cm-1": 215, "symmetry": "A1", "relative_intensity": null, "raman_active": true, "kinetic_energy": "O 89%"}, {"frequency_cm-1": 227, "symmetry": "E (⊥ c)", "relative_intensity": 0, "raman_active": true, "kinetic_energy": "O 53%, Mg 19%, Na 16%"}, {"frequency_cm-1": 232, "symmetry": "A1", "relative_intensity": null, "raman_active": true, "kinetic_energy": "O 81%, Mg 18%", "motion": "turns AsO₄ groups"}, {"frequency_cm-1": 233, "symmetry": "A2", "relative_intensity": null, "raman_active": false, "kinetic_energy": "O 82%, As 16%", "motion": "turns AsO₄ groups"}, {"frequency_cm-1": 245, "symmetry": "E (⊥ c)", "relative_intensity": 2, "raman_active": true, "kinetic_energy": "Mg 35%, O 27%, Na 24%"}, {"frequency_cm-1": 245, "symmetry": "A2", "relative_intensity": null, "raman_active": false, "kinetic_energy": "O 64%, Mg 34%", "motion": "turns AsO₄ groups"}, {"frequency_cm-1": 254, "symmetry": "A1", "relative_intensity": null, "raman_active": true, "kinetic_energy": "Mg 70%, O 28%"}, {"frequency_cm-1": 260, "symmetry": "E (⊥ c)", "relative_intensity": 16, "raman_active": true, "kinetic_energy": "O 58%, Mg 25%"}, {"frequency_cm-1": 267, "symmetry": "B1", "relative_intensity": null, "raman_active": true, "kinetic_energy": "O 65%, Na 20%"}, {"frequency_cm-1": 275, "symmetry": "E (⊥ c)", "relative_intensity": 5, "raman_active": true, "kinetic_energy": "O 55%, Mg 33%"}, {"frequency_cm-1": 275, "symmetry": "B2 (∥ c)", "relative_intensity": 4, "raman_active": true, "kinetic_energy": "O 53%, Na 25%, Mg 18%"}, {"frequency_cm-1": 289, "symmetry": "E (⊥ c)", "relative_intensity": 23, "raman_active": true, "kinetic_energy": "O 48%, Mg 43%"}, {"frequency_cm-1": 294, "symmetry": "B1", "relative_intensity": null, "raman_active": true, "kinetic_energy": "Mg 59%, O 28%"}, {"frequency_cm-1": 295, "symmetry": "A2", "relative_intensity": null, "raman_active": false, "kinetic_energy": "Mg 63%, O 32%"}, {"frequency_cm-1": 297, "symmetry": "B2 (∥ c)", "relative_intensity": 7, "raman_active": true, "kinetic_energy": "Mg 57%, As 30%", "motion": "stretches Mg–O"}, {"frequency_cm-1": 301, "symmetry": "B2 (∥ c)", "relative_intensity": 34, "raman_active": true, "kinetic_energy": "O 50%, Mg 32%"}, {"frequency_cm-1": 303, "symmetry": "E (⊥ c)", "relative_intensity": 1, "raman_active": true, "kinetic_energy": "Mg 56%, O 23%, Na 19%"}, {"frequency_cm-1": 321, "symmetry": "E (⊥ c)", "relative_intensity": 0, "raman_active": true, "kinetic_energy": "Mg 44%, O 42%"}, {"frequency_cm-1": 323, "symmetry": "B2 (∥ c)", "relative_intensity": 16, "raman_active": true, "kinetic_energy": "O 84%", "motion": "stretches Mg–O"}, {"frequency_cm-1": 336, "symmetry": "E (⊥ c)", "relative_intensity": 12, "raman_active": true, "kinetic_energy": "O 48%, Mg 40%", "motion": "stretches Mg–O"}, {"frequency_cm-1": 343, "symmetry": "B1", "relative_intensity": null, "raman_active": true, "kinetic_energy": "O 56%, Mg 36%"}, {"frequency_cm-1": 345, "symmetry": "E (⊥ c)", "relative_intensity": 43, "raman_active": true, "kinetic_energy": "Mg 55%, O 38%", "motion": "stretches Mg–O"}, {"frequency_cm-1": 346, "symmetry": "A1", "relative_intensity": null, "raman_active": true, "kinetic_energy": "Mg 52%, O 48%", "motion": "stretches Mg–O"}, {"frequency_cm-1": 347, "symmetry": "A2", "relative_intensity": null, "raman_active": false, "kinetic_energy": "O 75%, Mg 25%", "motion": "turns AsO₄ groups"}, {"frequency_cm-1": 348, "symmetry": "B2 (∥ c)", "relative_intensity": 4, "raman_active": true, "kinetic_energy": "Mg 58%, O 35%", "motion": "stretches Mg–O"}, {"frequency_cm-1": 356, "symmetry": "B1", "relative_intensity": null, "raman_active": true, "kinetic_energy": "O 69%, Mg 28%", "motion": "bends AsO₄ groups"}, {"frequency_cm-1": 358, "symmetry": "E (⊥ c)", "relative_intensity": 9, "raman_active": true, "kinetic_energy": "O 71%, Mg 22%", "motion": "stretches Mg–O"}, {"frequency_cm-1": 369, "symmetry": "A2", "relative_intensity": null, "raman_active": false, "kinetic_energy": "Mg 77%, O 16%", "motion": "stretches Mg–O"}, {"frequency_cm-1": 373, "symmetry": "B2 (∥ c)", "relative_intensity": 0, "raman_active": true, "kinetic_energy": "O 51%, Mg 36%", "motion": "stretches Mg–O"}, {"frequency_cm-1": 377, "symmetry": "E (⊥ c)", "relative_intensity": 0, "raman_active": true, "kinetic_energy": "Mg 63%, O 29%", "motion": "stretches Mg–O"}, {"frequency_cm-1": 396, "symmetry": "E (⊥ c)", "relative_intensity": 24, "raman_active": true, "kinetic_energy": "Mg 62%, O 34%", "motion": "stretches Mg–O"}, {"frequency_cm-1": 410, "symmetry": "E (⊥ c)", "relative_intensity": 29, "raman_active": true, "kinetic_energy": "O 79%", "motion": "bends AsO₄ groups"}, {"frequency_cm-1": 412, "symmetry": "A1", "relative_intensity": null, "raman_active": true, "kinetic_energy": "O 75%, Mg 25%", "motion": "bends AsO₄ groups"}, {"frequency_cm-1": 414, "symmetry": "B1", "relative_intensity": null, "raman_active": true, "kinetic_energy": "O 70%, Mg 26%", "motion": "bends AsO₄ groups"}, {"frequency_cm-1": 416, "symmetry": "A2", "relative_intensity": null, "raman_active": false, "kinetic_energy": "O 90%", "motion": "bends AsO₄ groups"}, {"frequency_cm-1": 417, "symmetry": "A1", "relative_intensity": null, "raman_active": true, "kinetic_energy": "O 92%", "motion": "bends AsO₄ groups"}, {"frequency_cm-1": 420, "symmetry": "E (⊥ c)", "relative_intensity": 22, "raman_active": true, "kinetic_energy": "O 79%", "motion": "bends AsO₄ groups"}, {"frequency_cm-1": 427, "symmetry": "B1", "relative_intensity": null, "raman_active": true, "kinetic_energy": "O 89%", "motion": "bends AsO₄ groups"}, {"frequency_cm-1": 433, "symmetry": "E (⊥ c)", "relative_intensity": 5, "raman_active": true, "kinetic_energy": "O 64%, Mg 21%", "motion": "bends AsO₄ groups"}, {"frequency_cm-1": 457, "symmetry": "A1", "relative_intensity": null, "raman_active": true, "kinetic_energy": "O 92%", "motion": "bends AsO₄ groups"}, {"frequency_cm-1": 459, "symmetry": "B2 (∥ c)", "relative_intensity": 7, "raman_active": true, "kinetic_energy": "O 68%, Mg 17%", "motion": "bends AsO₄ groups"}, {"frequency_cm-1": 469, "symmetry": "E (⊥ c)", "relative_intensity": 32, "raman_active": true, "kinetic_energy": "O 76%", "motion": "bends AsO₄ groups"}, {"frequency_cm-1": 490, "symmetry": "B1", "relative_intensity": null, "raman_active": true, "kinetic_energy": "O 87%", "motion": "bends AsO₄ groups"}, {"frequency_cm-1": 490, "symmetry": "B2 (∥ c)", "relative_intensity": 24, "raman_active": true, "kinetic_energy": "O 89%", "motion": "bends AsO₄ groups"}, {"frequency_cm-1": 504, "symmetry": "B2 (∥ c)", "relative_intensity": 1, "raman_active": true, "kinetic_energy": "O 85%", "motion": "bends AsO₄ groups"}, {"frequency_cm-1": 506, "symmetry": "A2", "relative_intensity": null, "raman_active": false, "kinetic_energy": "O 81%", "motion": "bends AsO₄ groups"}, {"frequency_cm-1": 507, "symmetry": "A2", "relative_intensity": null, "raman_active": false, "kinetic_energy": "O 78%, Mg 20%", "motion": "bends AsO₄ groups"}, {"frequency_cm-1": 509, "symmetry": "E (⊥ c)", "relative_intensity": 0, "raman_active": true, "kinetic_energy": "O 76%", "motion": "bends AsO₄ groups"}, {"frequency_cm-1": 517, "symmetry": "A1", "relative_intensity": null, "raman_active": true, "kinetic_energy": "O 75%", "motion": "bends AsO₄ groups"}, {"frequency_cm-1": 526, "symmetry": "E (⊥ c)", "relative_intensity": 2, "raman_active": true, "kinetic_energy": "O 79%", "motion": "bends AsO₄ groups"}, {"frequency_cm-1": 550, "symmetry": "B1", "relative_intensity": null, "raman_active": true, "kinetic_energy": "O 80%", "motion": "bends AsO₄ groups"}, {"frequency_cm-1": 778, "symmetry": "E (⊥ c)", "relative_intensity": 18, "raman_active": true, "kinetic_energy": "O 83%, As 17%", "motion": "stretches As–O antisymmetrically"}, {"frequency_cm-1": 798, "symmetry": "B2 (∥ c)", "relative_intensity": 7, "raman_active": true, "kinetic_energy": "O 82%, As 18%", "motion": "stretches As–O antisymmetrically"}, {"frequency_cm-1": 802, "symmetry": "B1", "relative_intensity": null, "raman_active": true, "kinetic_energy": "O 83%, As 16%", "motion": "stretches As–O antisymmetrically"}, {"frequency_cm-1": 804, "symmetry": "B2 (∥ c)", "relative_intensity": 76, "raman_active": true, "kinetic_energy": "O 82%, As 17%", "motion": "stretches As–O antisymmetrically"}, {"frequency_cm-1": 804, "symmetry": "E (⊥ c)", "relative_intensity": 100, "raman_active": true, "kinetic_energy": "O 82%, As 18%", "motion": "stretches As–O antisymmetrically"}, {"frequency_cm-1": 804, "symmetry": "A2", "relative_intensity": null, "raman_active": false, "kinetic_energy": "O 81%, As 19%", "motion": "stretches As–O antisymmetrically"}, {"frequency_cm-1": 809, "symmetry": "A1", "relative_intensity": null, "raman_active": true, "kinetic_energy": "O 82%, As 17%", "motion": "stretches As–O antisymmetrically"}, {"frequency_cm-1": 823, "symmetry": "E (⊥ c)", "relative_intensity": 45, "raman_active": true, "kinetic_energy": "O 87%", "motion": "stretches As–O"}, {"frequency_cm-1": 831, "symmetry": "E (⊥ c)", "relative_intensity": 8, "raman_active": true, "kinetic_energy": "O 89%", "motion": "stretches As–O"}, {"frequency_cm-1": 832, "symmetry": "A1", "relative_intensity": null, "raman_active": true, "kinetic_energy": "O 99%", "motion": "stretches As–O symmetrically"}, {"frequency_cm-1": 834, "symmetry": "B1", "relative_intensity": null, "raman_active": true, "kinetic_energy": "O 98%", "motion": "stretches As–O symmetrically"}, {"frequency_cm-1": 851, "symmetry": "E (⊥ c)", "relative_intensity": 18, "raman_active": true, "kinetic_energy": "O 82%, As 18%", "motion": "stretches As–O antisymmetrically"}, {"frequency_cm-1": 861, "symmetry": "B2 (∥ c)", "relative_intensity": 0, "raman_active": true, "kinetic_energy": "O 81%, As 19%", "motion": "stretches As–O antisymmetrically"}, {"frequency_cm-1": 865, "symmetry": "A2", "relative_intensity": null, "raman_active": false, "kinetic_energy": "O 89%", "motion": "stretches As–O"}, {"frequency_cm-1": 869, "symmetry": "A1", "relative_intensity": null, "raman_active": true, "kinetic_energy": "O 99%", "motion": "stretches As–O symmetrically"}, {"frequency_cm-1": 875, "symmetry": "E (⊥ c)", "relative_intensity": 0, "raman_active": true, "kinetic_energy": "O 83%, As 17%", "motion": "stretches As–O antisymmetrically"}, {"frequency_cm-1": 880, "symmetry": "B1", "relative_intensity": null, "raman_active": true, "kinetic_energy": "O 83%, As 16%", "motion": "stretches As–O antisymmetrically"}, {"frequency_cm-1": 881, "symmetry": "A2", "relative_intensity": null, "raman_active": false, "kinetic_energy": "O 87%", "motion": "stretches As–O"}]}, "ground_state": {"method": "r²SCAN", "program": "dft", "energy_above_hull_meV_per_atom": 0, "magnetic_order": "none"}, "notes_on_the_results": {"notes": ["The Born charges, as means over directions and each element's atoms, are 1.06 for Na, 2.25 for Mg, 3.31 for As and −1.67 for O. A line's dipole needn't follow from the mean Born charges, since their principal values run from −2.40 to −1.21 for O."]}, "run_times": {"this_property": ["r²SCAN DFPT Γ-point phonons, permittivity and Born charges with their ground state (40 atoms, 32 k-points, further k-points of its own for the field's response): 2.9 min on 16 vCPUs (Intel Xeon)."]}}